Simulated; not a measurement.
{"formula": "CaPd2As2", "space_group": "P4/nmm", "property": "Bader charges", "method": {"name": "r²SCAN, with Bader's analysis of the density", "program": "our DFT code", "known_error": "In our tests on over 100 crystals, our DFT code's and VASP's mean charges of an element differed by 0.01 e in the median, and by about 0.3 e at most, in perchlorates, where our DFT code's match a calculation with all the electrons."}, "notes": ["Sites are numbered by element in the order of the structure's list, and are given only where an element's atoms differ by 0.05 e or more.", "A Bader charge is not an oxidation state: in a salt it's usually smaller, and in an alloy it also counts how the atoms share the space.", "Our own script averages the atoms' charges, and gives any maximum of the density on a bond between two like atoms of a non-metal or metalloid to those atoms.", "Electrons between the atoms, as in an electride, count as an atom's unless the density has a maximum there."], "structure": {"origin_choice": 2, "cell": {"a": 4.339, "c": 10.145}, "sites": [["Ca", "2c", 0.25, 0.25, 0.2483], ["Pd", "2a", 0.75, 0.25, 0], ["Pd", "2c", 0.25, 0.25, 0.6265], ["As", "2b", 0.75, 0.25, 0.5], ["As", "2c", 0.25, 0.25, 0.8661]], "relaxed_in": "r²SCAN", "starting_structure": "a calculated one from the Alexandria database"}, "values": {"mean_charges_e": {"Ca": 1.46, "Pd": -0.41, "As": -0.32}, "charges_of_unlike_sites_e": {"Pd1": -0.33, "Pd2": -0.49, "As1": -0.22, "As2": -0.42}, "mean_basin_volumes_Å3": {"Ca": 14.1, "Pd": 20.0, "As": 20.7}}, "ground_state": {"method": "r²SCAN", "program": "our DFT code", "energy_above_hull_meV_per_atom": 35, "magnetic_order": "none"}, "notes_on_the_results": {"notes": ["The remaining notes are on the crystal's structure and ground state.", "Another structure of this formula, one from the Materials Project in space group I4/mmm, lies 19 meV per atom below the crystal."]}, "run_times": {"this_property": ["Our DFT code, r²SCAN single point with Bader charges (10 atoms, 486 k-points): 56 s on 4 vCPUs (Intel Xeon)."]}}